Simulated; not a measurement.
{"formula": "InSn2Br5", "space_group": "I4/mcm", "property": "infrared spectrum", "method": {"name": "r²SCAN+rVV10, from the harmonic vibrations at Γ and the Born charges, with the response to a field in r²SCAN", "program": "dft", "known_error": "In our tests of r²SCAN on 200 measured infrared and Raman lines of 41 crystals, half of the frequencies were within 1.6% and nine in ten within 7%, soft ones worst, but no intensity was compared with a measurement."}, "notes": ["By symmetry, the optical modes are 3A1g + 2B1g + 3B2g + 5Eg, seen in Raman spectra alone; 4A2u + 7Eu, seen in infrared spectra alone; and 2A1u + 3A2g + 3B1u + B2u, seen in neither.", "Only a few kinds of bond are examined in naming a mode's motion, so it may also stretch others.", "The lines are at their harmonic, transverse frequencies, and a negative one is imaginary. Stability away from Γ wasn't calculated. Intensities are areas, averaged over directions and for a mole of the formula as it's written. A relative one has the largest as 100, and is null where symmetry forbids the line. Brackets give the direction of the field that is absorbed. Only the main shares of the kinetic energy are given.", "The values leave out spin–orbit coupling.", "The remaining notes are on the crystal's structure and ground state.", "The gap of a halide in r²SCAN+rVV10 is typically 25 to 35% too narrow, by our tests."], "caution": "Some of these results are doubtful; see the notes after them.", "structure": {"cell": {"a": 8.277, "c": 14.22}, "sites": [["In", "4a", 0, 0, 0.25], ["Sn", "8h", 0.1742, 0.6742, 0], ["Br", "4c", 0, 0, 0], ["Br", "16l", 0.1605, 0.6605, 0.3602]], "relaxed_in": "r²SCAN+rVV10", "starting_structure": "a calculated one from the Materials Project"}, "values": {"infrared_active_lines": 11, "strongest_line_cm-1": null, "its_intensity_km_per_mol": null, "total_intensity_km_per_mol": 1598, "highest_polar_longitudinal_frequency_cm-1": 183, "lines": [{"frequency_cm-1": -5, "symmetry": "Eu (⊥ c)", "relative_intensity": 100, "raman_active": false, "kinetic_energy": "Br 46%, Sn 45%", "motion": "stretches Sn–Br"}, {"frequency_cm-1": 24, "symmetry": "Eg", "relative_intensity": null, "raman_active": true, "kinetic_energy": "In 70%, Sn 27%"}, {"frequency_cm-1": 31, "symmetry": "Eu (⊥ c)", "relative_intensity": 0, "raman_active": false, "kinetic_energy": "In 73%, Sn 23%"}, {"frequency_cm-1": 37, "symmetry": "B1u", "relative_intensity": null, "raman_active": false, "kinetic_energy": "Sn 72%, Br 28%"}, {"frequency_cm-1": 38, "symmetry": "A2g", "relative_intensity": null, "raman_active": false, "kinetic_energy": "In 95%"}, {"frequency_cm-1": 40, "symmetry": "A2u (∥ c)", "relative_intensity": 15, "raman_active": false, "kinetic_energy": "In 77%, Br 23%"}, {"frequency_cm-1": 44, "symmetry": "A1u", "relative_intensity": null, "raman_active": false, "kinetic_energy": "Br 100%"}, {"frequency_cm-1": 48, "symmetry": "B1g", "relative_intensity": null, "raman_active": true, "kinetic_energy": "Sn 97%", "motion": "stretches Sn–Br"}, {"frequency_cm-1": 51, "symmetry": "Eu (⊥ c)", "relative_intensity": 0, "raman_active": false, "kinetic_energy": "Br 50%, Sn 47%"}, {"frequency_cm-1": 54, "symmetry": "Eg", "relative_intensity": null, "raman_active": true, "kinetic_energy": "Br 39%, Sn 38%, In 23%"}, {"frequency_cm-1": 54, "symmetry": "B1u", "relative_intensity": null, "raman_active": false, "kinetic_energy": "Br 84%, Sn 16%"}, {"frequency_cm-1": 58, "symmetry": "A1g", "relative_intensity": null, "raman_active": true, "kinetic_energy": "Sn 67%, Br 33%"}, {"frequency_cm-1": 63, "symmetry": "A2g", "relative_intensity": null, "raman_active": false, "kinetic_energy": "Br 90%"}, {"frequency_cm-1": 70, "symmetry": "Eg", "relative_intensity": null, "raman_active": true, "kinetic_energy": "Br 92%"}, {"frequency_cm-1": 73, "symmetry": "Eu (⊥ c)", "relative_intensity": 3, "raman_active": false, "kinetic_energy": "Br 84%, Sn 15%"}, {"frequency_cm-1": 74, "symmetry": "B2u", "relative_intensity": null, "raman_active": false, "kinetic_energy": "Br 100%"}, {"frequency_cm-1": 75, "symmetry": "A2u (∥ c)", "relative_intensity": 0, "raman_active": false, "kinetic_energy": "Br 97%"}, {"frequency_cm-1": 77, "symmetry": "B2g", "relative_intensity": null, "raman_active": true, "kinetic_energy": "Sn 54%, Br 46%"}, {"frequency_cm-1": 78, "symmetry": "B1g", "relative_intensity": null, "raman_active": true, "kinetic_energy": "Br 97%"}, {"frequency_cm-1": 78, "symmetry": "Eg", "relative_intensity": null, "raman_active": true, "kinetic_energy": "Br 99%"}, {"frequency_cm-1": 82, "symmetry": "A2u (∥ c)", "relative_intensity": 3, "raman_active": false, "kinetic_energy": "Br 71%, Sn 25%"}, {"frequency_cm-1": 89, "symmetry": "A1g", "relative_intensity": null, "raman_active": true, "kinetic_energy": "Br 81%, Sn 19%"}, {"frequency_cm-1": 93, "symmetry": "B2g", "relative_intensity": null, "raman_active": true, "kinetic_energy": "Br 99%"}, {"frequency_cm-1": 98, "symmetry": "Eu (⊥ c)", "relative_intensity": 3, "raman_active": false, "kinetic_energy": "Br 90%", "motion": "stretches Sn–Br"}, {"frequency_cm-1": 108, "symmetry": "A1u", "relative_intensity": null, "raman_active": false, "kinetic_energy": "Br 100%"}, {"frequency_cm-1": 111, "symmetry": "A2g", "relative_intensity": null, "raman_active": false, "kinetic_energy": "Sn 85%", "motion": "stretches Sn–Br"}, {"frequency_cm-1": 121, "symmetry": "Eu (⊥ c)", "relative_intensity": 2, "raman_active": false, "kinetic_energy": "Br 92%", "motion": "stretches Sn–Br"}, {"frequency_cm-1": 128, "symmetry": "B1u", "relative_intensity": null, "raman_active": false, "kinetic_energy": "Br 87%", "motion": "stretches Sn–Br"}, {"frequency_cm-1": 136, "symmetry": "Eg", "relative_intensity": null, "raman_active": true, "kinetic_energy": "Br 66%, Sn 31%", "motion": "stretches Sn–Br"}, {"frequency_cm-1": 146, "symmetry": "A1g", "relative_intensity": null, "raman_active": true, "kinetic_energy": "Br 86%", "motion": "stretches Sn–Br"}, {"frequency_cm-1": 148, "symmetry": "Eu (⊥ c)", "relative_intensity": 13, "raman_active": false, "kinetic_energy": "Br 81%, Sn 19%", "motion": "stretches Sn–Br"}, {"frequency_cm-1": 158, "symmetry": "A2u (∥ c)", "relative_intensity": 17, "raman_active": false, "kinetic_energy": "Br 56%, Sn 43%", "motion": "stretches Sn–Br"}, {"frequency_cm-1": 174, "symmetry": "B2g", "relative_intensity": null, "raman_active": true, "kinetic_energy": "Br 55%, Sn 45%", "motion": "stretches Sn–Br"}]}, "ground_state": {"method": "r²SCAN+rVV10", "program": "dft", "energy_above_hull_meV_per_atom": 0, "magnetic_order": "none"}, "notes_on_the_results": {"notes": ["The mode at 5i cm⁻¹ would give the strongest line if its frequency were real.", "The Born charges, as means over directions and each element's atoms, are 2.36 for In, 3.72 for Sn and −1.96 for Br. A line's dipole needn't follow from the mean Born charges, since their principal values run from 2.79 to 4.43 for Sn and from −3.13 to −1.21 for Br.", "The lowest vibration at Γ, at 5i cm⁻¹, is too near zero to tell whether the crystal would distort."]}, "run_times": {"this_property": ["r²SCAN+rVV10 finite-difference Γ-point phonons with their ground state (16 atoms, 32 k-points): 55 s on 16 vCPUs (Intel Xeon).", "r²SCAN DFPT permittivity and Born charges with their ground state (16 atoms, 32 k-points, further k-points of its own for the field's response): 27 s on 16 vCPUs (AMD EPYC).", "Together these used 22 vCPU-minutes."]}}